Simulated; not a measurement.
{"formula": "KHF2", "space_group": "I4/mcm", "property": "relaxed structure and ground state", "method": {"name": "rVV10", "program": "VASP 6.6.1", "in_general": "The crystal is relaxed with density functional theory in VASP, a plane-wave PAW code, using rVV10, a nonlocal van der Waals functional, with spin. DFT starts from a learned potential's guess (PET-MAD or PET-OMat) where that lies near the starting structure, and from the starting structure too where the guess goes far. A few collinear magnetic orders are tried wherever a moment survives, and the relaxation keeps the starting symmetry unless such an order lowers it. All this is at 0 K, for perfectly ordered crystals, without zero-point energy, spin–orbit coupling or a Hubbard U. VASP gives the energies, forces and stresses, and our own optimiser moves the atoms and the cell, with the stress corrected for the finite cutoff."}, "structure": {"cell": {"a": 5.629, "c": 6.716}, "sites": [["K", "4a", 0, 0, 0.25], ["H", "4d", 0, 0.5, 0], ["F", "8h", 0.1452, 0.6452, 0]], "relaxed_in": "rVV10", "starting_structure": "a measured one from the Crystallography Open Database", "before_relaxation": {"space_group": "I4/mcm", "cell": {"a": 5.67, "c": 6.81}, "sites": [["K", "4a", 0, 0, 0.25], ["H", "4d", 0, 0.5, 0], ["F", "8h", 0.1408, 0.6408, 0]]}}, "values": {"volume_Å3_per_atom": 13.3, "density_g_per_cm3": 2.44, "formation_energy_eV_per_atom": -2.371, "band_gap_eV": 6.81, "least_direct_gap_eV": 6.87, "magnetic_order": "none"}, "measured": ["Measured at an unlisted temperature: a = 5.670 Å and c = 6.810 Å (Peterson and Levy, The Journal of Chemical Physics, 1952; COD 1009029). The relaxed volume is 2.8% smaller. In the measured cell, the relaxed fractional coordinates put every atom within 0.04 Å of its measured place."], "notes_on_the_results": {"notes": ["Relaxed KHF₂: space group I4/mcm, 8 atoms in the primitive cell, 13.30 Å³ per atom, 2.44 g/cm³", "Neighbours: K has 8 F at 2.73 Å [KF₈ square antiprism]. H has 2 F at 1.16 Å (180° apart). F has 1 H at 1.16 Å and 4 K at 2.73 Å. The shortest K–K distance is 3.36 Å.", "Formation energy: −2.371 eV per atom, from bcc K (space group Im-3m), H₂ molecules and F₂ molecules.", "Magnetism: no moments survive from a start with parallel spins.", "Band gap (rVV10): 6.81 eV, indirect, from the zone-boundary point k = (0, 0, 1) to Γ. The least direct gap is 6.87 eV, at Γ. Here k is in the reciprocal axes of the conventional cell."]}, "run_times": {"this_calculation": ["VASP, rVV10 single point, 2 runs (8 atoms): 24 s (75 k-points, spin-polarised, light settings) and 33 s (192 k-points) on 16 vCPUs.", "The learned potential PET-OMat, finite-difference Hessian to precondition DFT's relaxation (8 atoms): 12 s on 4 vCPUs (AMD EPYC).", "VASP, rVV10 relaxation (8 atoms, 75 k-points, 3 steps): 51 s on 16 vCPUs (AMD EPYC).", "VASP, rVV10 single point with band energies (8 atoms, 5×5×5 k-mesh, bands at 65 k-points): 44 s on 16 vCPUs (AMD EPYC).", "Together these used 41 vCPU-minutes."]}}